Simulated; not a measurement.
{"subject": "Segregation of P in place of Ni to the Σ5 (210)[001] symmetric tilt boundary of NiSi2 (fluorite)", "series": ["Guests in place of Ni at the Σ5 (210)[001] symmetric tilt boundary of NiSi2 (fluorite), in which the guest changes", "P in place of Ni at the grain boundaries of NiSi2 (fluorite), in which the boundary changes"], "method": "Plane-wave PAW r²SCAN, at a cutoff of 480 eV, with no spin–orbit coupling, zero-point energy or entropy. The periodic cell has 252 sites and one guest for every 1.30 nm² of the boundary, 10.8 Å from its images. Its size is fixed, and its second boundary, whose atoms are held, is 12.9 Å away. The learned potential PET-MAD proposed forms at the boundary from 66 starts. r²SCAN relaxed 10 of those forms, mostly the likeliest to be lowest. The perfect crystal, in a cell of 96 sites, was searched likewise. Throughout, the perfect crystal included, the guest replaces one Ni atom. It may prefer another sort of site, which isn't compared here. A guest beside a vacancy wasn't tried, and a large one may lie lower there. Relaxations ran to 0.015 eV/Å, looser than the program's default, on 3 k-points with a Gaussian smearing of 0.25 eV. Each energy is a single point on 19 k-points, at a smearing of 0.15 eV, with a search for lower electronic states, extrapolated to no smearing. In those the program solves a few k-points and interpolates to the rest, which isn't its default, and the search's trials take a coarser mesh. The other cells' meshes are about as dense. The other methods are such single points on r²SCAN's lowest structures, scaled to their own volume of NiSi2: PBEsol (360 eV, lengths × 1.0007) and RPBE (360 eV, lengths × 1.0174). Neighbours are an element's atoms up to 1.25 times as far as its nearest. A segregation energy is a form's energy less that of the guest's lowest form in the perfect crystal, so a negative one means that the boundary binds it. Whether the guest would dissolve or precipitate isn't tested.", "known_errors": "In our tests on 6 cases in conducting compounds, twice the area moved the lowest segregation energy by 0.03 eV on average (3% of the mean size, and at most 0.05 eV), and the change in the work of separation by 0.02 eV on average (2% of the mean size, and at most 0.03 eV). Harder searches on other potentials found a form over 0.05 eV lower, in the bulk or at the boundary, in 1 of 20 random cases, and on the faces in 1 of 20. The wider cells were of NiAl, RuAl and TiN, the searches were in those, ZrN and TaN, and neither had a silicide or an antisite. ", "lab_check": "Too few measurements could be compared to pass or fail our segregation energies in conducting compounds. Against the only one, a loosely measured free energy in NiAl, r²SCAN bound the guest too strongly, by 438% of the measured size.", "clean_boundary": {"method": "r²SCAN", "crystal": "fluorite", "sigma": 5, "disorientation_deg": 36.87, "energy_J_m2": 0.953, "excess_volume_A": 0.22, "roomiest_hole_radius_A": 2.45, "roomiest_hole_radius_in_the_bulk_A": 2.33, "repeat_in_coincidence_cells": 2, "found_by": "A search of 6,243 trials on interatomic potentials, ranked by the learned PET-MAD, varied the grains' slide, the boundary's number of atoms and its repeat, at the crystal's composition. r²SCAN relaxed the lowest candidates, and this is the lowest of those that ended soundly, or the simplest that ties with it. Another form lies within 3% of its energy.", "parted_faces": "That work of separation is to the faces that its cut leaves. "}, "doubts": ["Some of these results are doubtful; see the notes after them."], "in_the_perfect_crystal": [{"form": "in place of Ni", "r²SCAN": {"site_without_the_guest": {"neighbours": "8 Si at a mean 2.33 Å", "Voronoi_volume_A3": 11.0}, "guest_to_neighbours_A": {"Si": [2.44, 2.44, 2.44, 2.44, 2.44, 2.44, 2.44, 2.44]}, "guest_Voronoi_volume_A3": 12.5, "largest_move_of_the_host_A": 0.11, "guest_Bader_charge_e": -1.25}}], "at_the_boundary": [{"form": "in place of Ni, 1.0 Å from the plane (the roomiest site)", "such_places_per_nm2": 1.54, "note": "The guest has moved to a site of the host's other element, or that element has taken its own, so this is more than one defect.", "r²SCAN": {"site_without_the_guest": {"neighbours": "9 Si at a mean 2.49 Å", "Voronoi_volume_A3": 12.9}, "guest_off_that_site_A": 2.3, "guest_to_neighbours_A": {"Ni": [2.29, 2.4], "Si": [2.34, 2.34, 2.39, 2.79, 2.88]}, "guest_Voronoi_volume_A3": 15.4, "largest_move_of_the_host_A": 2.41, "guest_Bader_charge_e": -1.02, "segregation_energy_eV": -1.96}}, {"form": "in place of Ni, 1.4 Å from the plane", "such_places_per_nm2": 1.54, "r²SCAN": {"site_without_the_guest": {"neighbours": "6 Si at a mean 2.40 Å and 3 Ni at a mean 2.51 Å", "Voronoi_volume_A3": 12.4}, "guest_to_neighbours_A": {"Ni": [2.28, 2.33, 2.39], "Si": [2.31, 2.5, 2.52, 2.7, 2.82]}, "guest_Voronoi_volume_A3": 14.1, "largest_move_of_the_host_A": 0.33, "guest_Bader_charge_e": -0.81, "segregation_energy_eV": -1.65}}, {"form": "in place of Ni, 0.6 Å from the plane (the roomiest site)", "such_places_per_nm2": 1.54, "r²SCAN": {"site_without_the_guest": {"neighbours": "9 Si at a mean 2.49 Å", "Voronoi_volume_A3": 12.9}, "guest_off_that_site_A": 1.04, "guest_to_neighbours_A": {"Si": [2.24, 2.27, 2.33, 2.47, 2.61]}, "guest_Voronoi_volume_A3": 15.4, "largest_move_of_the_host_A": 0.33, "guest_Bader_charge_e": -1.46, "segregation_energy_eV": -1.64}}, {"form": "in place of Ni, 1.6 Å from the plane", "such_places_per_nm2": 1.54, "r²SCAN": {"site_without_the_guest": {"neighbours": "7 Si at a mean 2.29 Å", "Voronoi_volume_A3": 11.6}, "guest_off_that_site_A": 0.51, "guest_to_neighbours_A": {"Si": [2.25, 2.25, 2.26, 2.44, 2.5]}, "guest_Voronoi_volume_A3": 15.6, "largest_move_of_the_host_A": 0.7, "guest_Bader_charge_e": -1.58, "segregation_energy_eV": -1.36}}, {"form": "in place of Ni, 0.4 Å from the plane", "such_places_per_nm2": 1.54, "r²SCAN": {"site_without_the_guest": {"neighbours": "8 Si at a mean 2.45 Å and 1 Ni at a mean 2.59 Å", "Voronoi_volume_A3": 12.6}, "guest_off_that_site_A": 0.63, "guest_to_neighbours_A": {"Ni": [2.29], "Si": [2.3, 2.34, 2.42, 2.43, 2.69, 2.82]}, "guest_Voronoi_volume_A3": 14.7, "largest_move_of_the_host_A": 0.48, "guest_Bader_charge_e": -1.25, "segregation_energy_eV": -1.35}}, {"form": "in place of Ni, 1.6 Å from the plane", "such_places_per_nm2": 1.54, "r²SCAN": {"site_without_the_guest": {"neighbours": "7 Si at a mean 2.29 Å", "Voronoi_volume_A3": 11.7}, "guest_off_that_site_A": 0.54, "guest_to_neighbours_A": {"Si": [2.24, 2.25, 2.32, 2.44, 2.6, 2.7]}, "guest_Voronoi_volume_A3": 14.5, "largest_move_of_the_host_A": 0.28, "guest_Bader_charge_e": -1.55, "segregation_energy_eV": -1.15}}, {"form": "in place of Ni, 2.6 Å from the plane", "such_places_per_nm2": 1.54, "r²SCAN": {"site_without_the_guest": {"neighbours": "7 Si at a mean 2.30 Å", "Voronoi_volume_A3": 11.6}, "guest_off_that_site_A": 0.39, "guest_to_neighbours_A": {"Si": [2.25, 2.38, 2.38, 2.42, 2.43, 2.71, 2.75]}, "guest_Voronoi_volume_A3": 14.1, "largest_move_of_the_host_A": 0.4, "guest_Bader_charge_e": -1.26}}, {"form": "in place of Ni, 3.2 Å from the plane (the tightest site)", "such_places_per_nm2": 1.54, "r²SCAN": {"site_without_the_guest": {"neighbours": "7 Si at a mean 2.29 Å and 1 Ni at a mean 2.43 Å", "Voronoi_volume_A3": 10.7}, "guest_to_neighbours_A": {"Ni": [2.22], "Si": [2.32, 2.38, 2.39, 2.42, 2.44, 2.5, 2.5]}, "guest_Voronoi_volume_A3": 12.0, "largest_move_of_the_host_A": 0.25, "guest_Bader_charge_e": -1.34}}], "lowest_form": {"segregation_energy_eV": {"r²SCAN": -1.65, "PBEsol": -1.39, "RPBE": -1.37}, "agreement": "The methods agree on the sign. In r²SCAN, PBEsol and RPBE the boundary binds the guest. They span 0.28 eV, or 17% of the largest."}, "structure": {"about": "The lowest form at the boundary, relaxed in r²SCAN, in Å, from the guest outwards. The boundary is normal to z.", "cell": [[10.772, 0.0, 0.0], [5.386, 12.044, 0.0], [0.0, 0.0, 25.739]], "atoms": "P 0.00 0.00 0.00; Ni -1.42 0.43 1.72; Si 0.04 -0.08 -2.30; Ni 1.20 -1.89 0.64; Ni 1.25 1.78 -1.00; Si 2.50 0.01 -0.02; Si -0.05 2.27 1.09; Si -0.26 -2.45 -1.10; Si -0.13 -1.37 2.46; Si -2.88 -0.07 0.04; Si 2.58 2.30 1.06; Si 2.59 -2.34 -1.16; Ni 1.10 -2.04 -2.88; Si -0.12 1.09 3.56; Si 2.55 -1.32 2.39; Si -2.64 -2.42 -1.10; Si -2.98 -0.10 -2.29; Si -2.80 2.26 1.10; Si -0.13 3.67 -1.18; Si -0.17 -3.76 1.08; Si -0.09 2.22 -3.25; Si -2.82 -1.33 2.42; Ni -1.48 0.42 -3.92; Ni 1.26 2.85 2.89; Ni -1.38 4.00 0.70; Ni 3.91 0.48 1.75; Si 3.95 -0.41 -1.85; Ni 1.22 -0.70 4.23; Si 2.58 1.08 3.57; Ni -4.11 1.73 -0.88; Ni -1.51 -3.17 2.92; Si 2.53 2.11 -3.22; Ni -4.15 -1.95 0.64; Si 2.54 3.70 -1.18; Si -2.80 1.11 3.53; Si 2.58 -3.88 0.96; Ni -1.34 -4.52 -1.00; Si -2.78 -3.79 1.07; Si -0.17 -1.39 -4.64; Si -2.94 2.17 -3.25; Si -2.91 3.81 -1.01; Si -0.22 -3.87 -3.25; Ni -1.60 3.94 -2.90; Si -0.10 4.71 2.42; Si 5.37 -0.02 0.00; Si 2.54 -1.37 -4.53; Ni -4.04 -2.08 -2.86; Si -0.15 -2.52 4.75; Ni 3.93 0.37 -3.91; Si -2.81 -1.42 -4.62; Si 2.59 -3.80 -3.27; Ni 3.95 4.12 0.65; Ni 3.89 -3.15 2.84; Si -2.75 -3.98 -3.18; Ni -1.47 1.73 5.33; Si -0.14 1.03 -5.73; Si 5.28 2.28 1.09; Si -0.12 3.51 4.71; Si 2.56 4.73 2.37; Ni 1.12 -5.47 1.91; Ni 1.21 2.80 -5.08; Si 2.57 -2.53 4.72; Ni -4.18 -0.67 4.18; Si -0.14 -0.07 6.01; Si -2.83 4.78 2.31; Si 1.12 5.64 -1.79; Si -2.85 -2.51 4.73; Si -0.17 -4.91 3.64; Si -5.55 -2.39 -1.18; Si -5.53 -1.32 2.38; Ni -1.49 -3.26 -5.11; Ni 3.97 3.92 -2.92; Si 2.57 1.00 -5.67; Si 2.54 3.49 4.73; Si 5.24 1.12 3.55; Si -2.82 1.02 -5.73; Si -0.16 4.66 -4.53; Si -2.83 3.53 4.71; Si 2.55 -0.08 6.02; Si 2.67 5.97 -0.02; Ni 1.21 -0.75 -6.39; Si 5.32 2.07 -3.23; Si 5.35 3.63 -1.13; Si 2.55 -4.90 3.60; Si -2.83 -0.05 5.96; Si -2.87 -4.93 3.56; Si -5.57 -3.75 1.04; Ni 3.90 1.71 5.35; Si -2.69 5.94 -2.20; Ni -1.51 -1.89 6.48; Ni 1.21 -5.60 -3.92; Ni -1.48 5.34 4.20; Si 2.57 4.62 -4.54; Ni 1.21 -4.28 5.40; Si -2.85 4.65 -4.61; Ni -4.20 -5.52 1.73; Ni 3.91 -3.22 -5.07; Si -5.48 -1.41 -4.52; Si -0.12 -2.60 -6.90; Si 5.25 4.72 2.44; Si -5.53 -3.90 -3.22; Si -0.17 2.35 7.19; Si -0.13 -5.01 -5.75; Ni -4.15 -0.77 -6.40; Si -5.54 -2.52 4.69; Si -0.13 3.45 -6.87; Ni 6.62 2.88 2.88; Ni 1.20 4.11 6.49; Si 2.57 -2.58 -6.88; Ni 3.91 -1.91 6.48; Ni 3.86 5.32 4.22; Si 5.24 0.98 -5.70; Ni -1.47 1.65 -7.52; Si 5.25 3.50 4.71; Si -2.82 -2.61 -6.91; Ni 1.20 0.57 7.80; Si 2.56 2.33 7.15; Si 5.25 -0.07 5.97; Si 2.56 -4.98 -5.72; Ni -4.16 -5.65 -3.90; Ni -4.21 -4.30 5.35; Si -2.82 2.38 7.16; Si -0.14 -3.64 7.20; Si 5.54 5.87 -0.02; Si 5.06 5.86 -2.34; Si 2.54 3.43 -6.88; Si -2.85 -5.05 -5.69; Si -0.12 -0.12 -8.16; Si -2.81 3.44 -6.90; Si -5.53 -4.91 3.54; Ni -6.92 -4.27 -1.22; Si -5.81 -6.01 -0.01; Si 5.26 4.61 -4.63; Ni -1.48 5.28 -6.39; Si -0.16 5.94 6.01; Si -0.17 -1.25 8.36; Si 2.53 -3.66 7.22; Si -2.86 -3.68 7.14; Si 2.53 -0.13 -8.18; Ni 3.89 1.62 -7.49; Si -2.81 -0.15 -8.15; Ni 1.22 -4.37 -7.52; Ni 6.59 2.78 -5.14; Si 2.53 5.95 5.98; Ni -4.18 0.59 7.75; Si -2.86 -1.24 8.26; Si 2.56 -1.29 8.35; Ni -1.43 -1.97 -8.66; Ni 3.91 5.24 -6.41; Si 5.23 2.34 7.15; Si -5.53 -2.59 -6.88; Si 5.25 3.41 -6.92; Si -5.51 -5.01 -5.66; Ni 1.18 -3.03 8.98; Ni -1.52 2.99 8.97; Ni -1.50 -5.44 7.74; Si -0.14 4.73 8.36; Si -0.16 2.28 -9.33; Ni -4.19 -4.40 -7.48; Ni 1.19 4.06 -8.67; Ni 3.89 -1.96 -8.68; Si 5.25 -0.16 -8.16; Si -0.13 1.25 9.65; Si -5.53 -3.70 7.16; Si 2.57 4.74 8.27; Si 2.54 2.26 -9.29; Ni 7.95 5.94 0.06; Si 5.24 5.97 5.97; Si 2.50 1.16 9.61; Si -2.80 2.27 -9.32; Si -5.50 -1.28 8.27; Si -2.87 4.77 8.35; Si -0.11 -3.76 -9.33; Si -0.16 5.90 -8.18; Ni 1.17 0.52 -10.02; Ni 6.58 4.13 6.47; Ni -1.59 -0.57 9.98; Si -2.92 1.30 9.66; Ni 3.89 2.95 8.96; Ni -4.19 -3.07 8.96; Si 2.53 -3.74 -9.33; Si 2.55 5.87 -8.17; Si -2.80 -3.77 -9.25; Si -0.15 -1.34 -10.51; Si -0.23 -4.72 9.66; Ni 3.99 -0.58 9.97; Ni -4.16 0.50 -9.96; Si 2.52 -1.31 -10.47; Si 5.22 4.78 8.26; Si -2.81 -1.33 -10.42; Si 5.28 2.25 -9.26; Si 2.57 -4.77 9.65; Si 5.33 1.19 9.63; Si -2.75 -4.83 9.63; Si -2.64 -2.55 10.56; Si 5.27 5.88 -8.16; Si 1.28 -2.28 11.09; Ni 1.30 5.44 9.97; Si -5.53 -3.76 -9.29; Si 2.40 3.45 10.67; Si -0.17 4.71 -10.47; Ni -1.47 -5.52 -9.96; Si 7.94 5.95 6.00; Ni -1.48 2.89 -11.14; Ni 1.21 -3.13 -11.14; Ni 6.65 4.06 -8.66; Si -0.11 -0.30 11.69; Ni -6.89 -5.46 7.80; Si -1.41 3.74 11.09; Si 2.53 4.67 -10.56; Ni 1.21 1.62 11.67; Si -2.84 4.69 -10.51; Si -0.12 1.10 -11.85; Si 2.53 -0.29 11.70; Ni 3.97 2.90 -10.94; Si -5.54 -1.35 -10.56; Ni -4.11 -3.13 -10.94; Si -5.57 -4.86 9.61; Si -2.99 -0.23 11.75; Si 2.50 1.30 -11.87; Si -2.89 1.13 -11.80; Ni -1.54 -0.71 -12.24; Si -5.68 -2.57 10.67; Si 5.44 3.47 10.56; Si 5.27 4.70 -10.43; Ni 3.78 -0.58 -12.17; Si -0.19 -4.89 -11.80; Ni -1.63 -4.28 11.99; Si 7.96 5.90 -8.16; Ni -4.33 1.74 11.99; Si 5.23 1.13 -11.73; Si -2.85 -4.89 -11.74; Si -0.16 5.74 11.70; Si -5.46 -0.41 11.86; Si 2.57 -4.92 -11.85; Ni 6.49 5.45 9.98; Si -0.29 -2.61 12.85; Si 0.14 3.40 -12.86; Si -2.80 5.73 11.69; Ni -6.91 -5.50 -10.02; Ni 1.09 5.44 -12.17; Si 2.62 5.61 11.86; Si 2.83 -2.62 -12.86; Si -3.10 -2.52 -12.87; Ni 2.52 3.47 -12.80; Si -2.98 3.41 12.85; Si -5.58 -4.72 -11.87; Si 5.09 5.79 11.75; Ni -5.56 -2.55 -12.80; Si 4.98 3.50 -12.87; Ni -6.87 -4.40 11.67; Ni 6.54 5.31 -12.24"}, "notes_on_the_results": {"doubts": ["A form at the boundary that relaxed about 0.3 eV lower isn't counted, since in it the guest or a host's atom moved to the other element's site."]}, "run_times": ["relaxations with the learned potential PET-MAD, which propose the guest's sites, 2 runs (96 to 252 atoms): 42 to 842 s each on 16 vCPUs (AMD EPYC, Intel Xeon).", "r²SCAN relaxation, 2 runs (96 atoms): 52 to 56 s each on 8 vCPUs (AMD EPYC).", "r²SCAN single point, with a search for lower electronic states, in the DFT code, 2 runs (96 atoms): 416 to 523 s each on 8 vCPUs (AMD EPYC).", "PBEsol stresses of the perfect crystal, for its lattice, in the DFT code (3 atoms): 6 s on 16 vCPUs (AMD EPYC).", "PBEsol single point, with a search for lower electronic states, in the DFT code, 2 runs (96 atoms): 155 to 164 s each on 8 vCPUs (AMD EPYC).", "RPBE stresses of the perfect crystal, for its lattice, in the DFT code (3 atoms): 6 s on 16 vCPUs (AMD EPYC).", "RPBE single point, with a search for lower electronic states, in the DFT code, 2 runs (96 atoms): 210 to 314 s each on 8 vCPUs (AMD EPYC).", "r²SCAN relaxation, 2 runs (252 atoms): 14 to 16 s each on one H200.", "r²SCAN relaxation, 15 runs (252 atoms): 140 to 843 s each on 16 vCPUs (AMD EPYC, Intel Xeon).", "r²SCAN single point, with a search for lower electronic states, in the DFT code, 9 runs (252 atoms): 50 to 59 s each on one H200.", "PBEsol single point, with a search for lower electronic states, in the DFT code, 2 runs (252 atoms): 26 to 28 s each on one H200.", "RPBE single point, with a search for lower electronic states, in the DFT code (252 atoms): 27 s on one H200.", "RPBE single point, with a search for lower electronic states, in the DFT code (252 atoms): 31 s on one H100."]}